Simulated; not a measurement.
{"formula": "Ni3B", "space_group": "Cmcm", "property": "relaxed structure and formation energy", "method": {"name": "r²SCAN", "program": "dft", "known_error": "On alloys and other crystals with few anions or none in our tests, it missed measured formation enthalpies by 0.05 eV per atom and volumes by 1.5% on average. Its competing phases and elements may have used one too. Put on one zero, their energies agreed within 0.13 meV per atom in nine of ten, but about one magnetic run in fifty ended in another state."}, "notes": ["A learned potential took the relaxation's first steps, and DFT finished it. No distortion of lower symmetry was looked for, except any that an order of spins or orbitals brings, so the crystal may be unstable against one.", "The hull is built from a list of measured and predicted phases of these elements, in the same method. Most of those were relaxed by a learned potential and then loosely by DFT, which in a few left the potential's cell as it was.", "In our tests the cohesive energies of 22 transition metals missed by 0.4 eV per atom on average, and a compound carries its elements' errors in proportion.", "The states at the Fermi level are averaged over about 0.1 eV.", "A label such as Ni1 counts that element's sites, in the structure's order.", "The formation energy is relative to ferromagnetic fcc Ni and α-rhombohedral B."], "values": {"formation_energy_eV_per_atom": -0.209, "energy_above_hull_meV_per_atom": 32, "cohesive_energy_eV_per_atom": 5.25, "band_gap_eV": 0.0, "states_at_fermi_level_per_eV_per_atom": 0.62, "unenhanced_sommerfeld_coefficient_mJ_per_K2_per_mol_of_atoms": 1.45, "density_g_per_cm3": 8.49, "volume_Å3_per_atom": 9.14, "magnetic_order": "none", "dimensions_of_bonding": 3, "is_polar": false, "nearest_neighbours_Å": {"Ni–B": 2.01}, "neighbours": {"Ni1": "3 B (2 at 2.03 and 1 at 2.54 Å, the nearest two 85° apart) and 12 Ni at 2.52 to 2.73 Å", "Ni2": "3 B (2 at 2.01 and 1 at 2.31 Å, the nearest two 86° apart) and 11 Ni at 2.40 to 2.73 Å", "B": "9 Ni (6 at 2.01 to 2.03 and 3 at 2.31 to 2.54 Å)"}, "lowest_mixture_of_other_formulas": [{"formula": "Ni5B2", "space_group": "C2/c", "share_of_atoms": 0.875, "formation_energy_eV_per_atom": -0.261, "structure_is_by_analogy": true}, {"formula": "Ni", "share_of_atoms": 0.125}], "energy_above_that_mixture_meV_per_atom": 20}, "measured": ["Measured on Ni3B (Pnma): Sommerfeld coefficient 2.8 mJ/(K²·mol of atoms) (single crystal).", "Measured on Ni3B (Pnma): band gap 0 eV (a metal, no gap).", "Measured on Ni3B (orthorhombic, Pnma): density 8.2 g/cm³ (theoretical density).", "Measured on Ni3B (Pnma): density 8.17 g/cm³ (298 K).", "Measured on Ni3B (orthorhombic, Pnma): formation enthalpy -88.9 kJ/mol (298 K).", "Measured on Ni3B (orthorhombic, Pnma): formation enthalpy -0.23 eV/atom (298 K).", "Measured on Ni3B (Pnma): volume 9.48 Å³/atom (293 K, diffraction)."], "structure": {"cell": {"a": 2.733, "b": 8.073, "c": 6.629}, "sites": [["Ni", "4c", 0, 0.0755, 0.25], ["Ni", "8f", 0, 0.3613, 0.0644], ["B", "4c", 0, 0.7612, 0.25]], "relaxed_in": "r²SCAN", "before_relaxation": {"source": "a calculated one from the Alexandria database", "space_group": "Cmcm", "cell": {"a": 2.754, "b": 8.182, "c": 6.709}, "sites": [["Ni", "4c", 0, 0.0765, 0.25], ["Ni", "8f", 0, 0.3614, 0.0647], ["B", "4c", 0, 0.761, 0.25]]}}, "notes_on_the_results": {"notes": ["The crystal lies 32 meV per atom above another structure of this formula, a measured one (COD 8102955) in space group Pnma. That structure has a formation energy of −0.241 eV per atom and 9.1 Å³ per atom, and is listed with 16 atoms in its primitive cell. On its own mesh of k-points, that structure's gap is zero in r²SCAN.", "No lower state came from starting with parallel or opposed spins."]}, "run_times": {"relaxation_and_ground_state": ["The learned potential PET-OMat, first guess at the structure, which DFT may not use (8 atoms): 11 s on 4 vCPUs (AMD EPYC).", "r²SCAN single point, 10 runs (8 atoms): from 11 s (144 k-points, spin-polarised) to 24 s (432 k-points, spin-polarised, light settings) on 4 vCPUs (AMD EPYC), summing to 2.8 min.", "r²SCAN single point, 2 runs (16 atoms, 216 k-points, spin-polarised, light settings): 8 to 9 s each on 16 vCPUs (AMD EPYC).", "r²SCAN relaxation (8 atoms, 576 k-points, 10 steps): 10 s on 16 vCPUs (AMD EPYC).", "r²SCAN single point with band energies (8 atoms, 600 k-points, bands at 468 k-points): 11 s on 16 vCPUs (AMD EPYC).", "Together these used 22 vCPU-minutes."]}}